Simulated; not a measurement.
{"formula": "SmRuAsO", "space_group": "P4/nmm", "property": "plasma frequency and Fermi velocity", "method": {"name": "r²SCAN", "program": "Our DFT code and BoltzTraP2 26.3.1", "known_error": "In our tests on 28 metals, its plasma frequencies missed the measured ones by 13% in the median and were mostly too high, most of all in the magnets Fe and FeSn, at 1.7 and 2.6 times the measured."}, "notes": ["BoltzTraP2 interpolated the bands from 918 irreducible k-points. The sums over the Fermi surface are at 300 K, without spin–orbit coupling. The plasma frequency is Drude's, unscreened. All electrons are taken to have one mean free path λ, which isn't calculated. Correlations that make electrons heavier are left out.", "The remaining notes are on the crystal's structure and ground state.", "Sm is calculated as trivalent, with its 4f electrons held in the core, so their moment and levels are left out. Its PAW file is pslibrary's, regenerated with an added f projector that was set by agreement with VASP."], "values": {"plasma_frequency_eV": 2.72, "rms_fermi_velocity_1e5_m_per_s": 4.58, "resistivity_times_mean_free_path_1e-16_ohm_m2": 31.7, "lowest_plasma_frequency_eV": 0.37, "highest_plasma_frequency_eV": 3.32, "resistivity_times_mean_free_path_along_best_axis_1e-16_ohm_m2": 21.2, "resistivity_times_mean_free_path_along_worst_axis_1e-16_ohm_m2": null}, "structure": {"origin_choice": 2, "cell": {"a": 4.062, "c": 8.245}, "sites": [["Sm", "2c", 0.25, 0.25, 0.3654], ["Ru", "2a", 0.75, 0.25, 0], ["As", "2c", 0.25, 0.25, 0.8412], ["O", "2b", 0.75, 0.25, 0.5]], "relaxed_in": "r²SCAN", "starting_structure": "a calculated one from the Materials Project"}, "ground_state": {"method": "r²SCAN", "program": "our DFT code", "energy_above_hull_meV_per_atom": 0, "magnetic_order_without_4f_moments": "none"}, "notes_on_the_results": {"notes": ["The plasma frequency is 3.32 eV in the ab plane and 0.37 along c, with a root mean square of 2.72. On their own k-mesh, these sums have 0.23 states per eV and atom at the Fermi level.", "The resistivity times λ is 21.2 × 10⁻¹⁶ Ω m² in the ab plane and 2200 along c, with a harmonic mean of 31.7. A product of over 999 isn't given as a value, since it is only rough, and the k-mesh's noise can make it far too low."]}, "run_times": {"this_property": ["Our DFT code, r²SCAN single point with band energies, 2 runs (8 atoms, 384 k-points): 9 s (bands at 65 k-points) and 13 s (bands at 160 k-points) on 4 vCPUs (AMD EPYC).", "Our DFT code, r²SCAN single point with band energies, 5 runs (8 atoms, 384 k-points): from 8 s (bands at 360 k-points) to 20 s (bands at 320 k-points) on 16 vCPUs, summing to 67 s.", "BoltzTraP2, band interpolation and Boltzmann transport, 4 runs (8 atoms, 6 bands): from 3 s (65 irreducible k-points) to 7 s (918 irreducible k-points) on 4 vCPUs (AMD EPYC), summing to 17 s.", "Together these used 20 vCPU-minutes."]}}